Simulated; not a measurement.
{"series": "added HX (2.0 per nm², or 1/8 for each (1×1) cell of the unreconstructed face), on diamond(100)-(2×1), with one H on each dimer atom", "what_changes": "the halogen X", "about": "These values are gathered from the members' own records, and the series may have further members that aren't given here. A pair of members is compared in the methods that have both. The methods disagree on it if two put it in opposite orders, each by more than any stated margin, and it's otherwise too close to tell if one is within that margin. Signs are counted likewise. A percentage is null where the mean size is within the margin. Agreement between methods doesn't show that they're right.", "quantities": [{"quantity": "the mean energy of HX(g) → HX(surface, split or whole), in eV", "methods_and_checks": ["r²SCAN+rVV10, on the lowest structures that a search on learned potentials and DFT's relaxations found. A mean or a change counts from the starting surface. RPBE, rev-vdW-DF2 and HSE06 are single points on the r²SCAN+rVV10 structures and lattice, and of those only rev-vdW-DF2 has dispersion. The cell keeps the untreated lattice, so a modified layer can be strained. Energies have no zero-point, thermal or spin–orbit terms, and none is a barrier. Against measurements, r²SCAN+rVV10 overbound atoms on metals by a mean 12% of their bonds (28% for halogens), where RPBE erred by 5%, and its shifts of levels were off by 38%. Both missed our marks. No binding energy was checked on a semiconductor."], "members": [{"member": "F", "note": "Back bonds broken in the cell: 1. Added atoms that lie beneath a neighbour, other than H on N, O or a halogen: 0. Still whole: 1 of the 2 HF. A whole HF that only dispersion holds didn't count, and would probably be lower.", "r²SCAN+rVV10": 0.29, "RPBE": 0.77, "rev-vdW-DF2": 0.39, "HSE06": 0.51}, {"member": "Cl", "note": "Back bonds broken in the cell: 1. Added atoms that lie beneath a neighbour, other than H on N, O or a halogen: 0. Still whole: 1 of the 2 HCl. A whole HCl that only dispersion holds didn't count, and would probably be lower.", "r²SCAN+rVV10": 0.31, "RPBE": 0.88, "rev-vdW-DF2": 0.38, "HSE06": 0.59}], "agreement": {"margin": 0.03, "all methods": {"on_each_member's_sign": {"agree": 2, "disagree": 0}, "on_each_pair's_order": {"agree": 0, "disagree": 0, "too_close_to_tell": 1}}, "RPBE against r²SCAN+rVV10": {"on_each_member's_sign": {"agree": 2, "disagree": 0}, "on_each_pair's_order": {"agree": 0, "disagree": 0, "too_close_to_tell": 1}, "mean_difference": 0.525, "mean_absolute_difference_as_percent_of_the_mean_size": 175.0, "mean_absolute_difference_in_changes_between_members_as_percent_of_their_mean_size": null}, "rev-vdW-DF2 against r²SCAN+rVV10": {"on_each_member's_sign": {"agree": 2, "disagree": 0}, "on_each_pair's_order": {"agree": 0, "disagree": 0, "too_close_to_tell": 1}, "mean_difference": 0.085, "mean_absolute_difference_as_percent_of_the_mean_size": 28.3, "mean_absolute_difference_in_changes_between_members_as_percent_of_their_mean_size": null}, "HSE06 against r²SCAN+rVV10": {"on_each_member's_sign": {"agree": 2, "disagree": 0}, "on_each_pair's_order": {"agree": 0, "disagree": 0, "too_close_to_tell": 1}, "mean_difference": 0.25, "mean_absolute_difference_as_percent_of_the_mean_size": 83.3, "mean_absolute_difference_in_changes_between_members_as_percent_of_their_mean_size": null}}}, {"quantity": "the rise of the vacuum level over the slab's inside, in eV", "methods_and_checks": ["r²SCAN+rVV10, on the lowest structures that a search on learned potentials and DFT's relaxations found. A mean or a change counts from the starting surface. RPBE, rev-vdW-DF2 and HSE06 are single points on the r²SCAN+rVV10 structures and lattice, and of those only rev-vdW-DF2 has dispersion. The cell keeps the untreated lattice, so a modified layer can be strained. Energies have no zero-point, thermal or spin–orbit terms, and none is a barrier. Against measurements, r²SCAN+rVV10 overbound atoms on metals by a mean 12% of their bonds (28% for halogens), where RPBE erred by 5%, and its shifts of levels were off by 38%. Both missed our marks. No binding energy was checked on a semiconductor. A rebuilt layer's shift of levels depends on the structure that its search ended in, which all the methods share. In 76 such layers a second search moved it by a mean 22% (0.24 eV) in r²SCAN+rVV10, and by up to 2 eV, with a change of sign. It moved 78 plain overlayers' shifts by a mean 4%, and seven of those by 0.05 to 0.5 eV."], "members": [{"member": "F", "RPBE": 0.73, "rev-vdW-DF2": 0.73, "HSE06": 0.77}, {"member": "Cl", "RPBE": 0.7, "rev-vdW-DF2": 0.67, "HSE06": 0.72}]}, {"quantity": "the energy to take off CH₂(g), in eV", "methods_and_checks": ["r²SCAN+rVV10. Each value is one local removal from the lowest structure that a search found, with ligands from within 5 Å. What stays behind was only relaxed, so a value is an upper bound, and can jump by several eV between members with the atom that was within reach and how well its hole heals. All the methods share those structures, so their agreement doesn't make such a jump a trend in etching. None has been checked against a measurement. RPBE, rev-vdW-DF2 and HSE06 are single points on the r²SCAN+rVV10 structures and lattice, and of those only rev-vdW-DF2 has dispersion. The cell keeps the untreated lattice, so a modified layer can be strained. Energies have no zero-point, thermal or spin–orbit terms, and none is a barrier."], "members": [{"member": "F", "note": "Bonds cut: 2 C–C. It had 2 of its 2 ligands already.", "RPBE": 5.06, "rev-vdW-DF2": 5.95, "HSE06": 6.19}, {"member": "Cl", "note": "Bonds cut: 2 C–C. It had 2 of its 2 ligands already.", "RPBE": 5.07, "rev-vdW-DF2": 5.94, "HSE06": 6.16}]}, {"quantity": "the energy to take off CX₂(g), in eV", "methods_and_checks": ["r²SCAN+rVV10. Each value is one local removal from the lowest structure that a search found, with ligands from within 5 Å. What stays behind was only relaxed, so a value is an upper bound, and can jump by several eV between members with the atom that was within reach and how well its hole heals. All the methods share those structures, so their agreement doesn't make such a jump a trend in etching. None has been checked against a measurement. RPBE, rev-vdW-DF2 and HSE06 are single points on the r²SCAN+rVV10 structures and lattice, and of those only rev-vdW-DF2 has dispersion. The cell keeps the untreated lattice, so a modified layer can be strained. Energies have no zero-point, thermal or spin–orbit terms, and none is a barrier."], "members": [{"member": "F", "note": "Bonds cut: 3 C–C and 1 F–H. It had 1 of its 2 ligands, and took 1 from other atoms.", "RPBE": 4.78, "rev-vdW-DF2": 5.48, "HSE06": 5.82}, {"member": "Cl", "note": "Bonds cut: 3 C–C and 1 Cl–H. It had 1 of its 2 ligands, and took 1 from other atoms.", "RPBE": 5.0, "rev-vdW-DF2": 5.97, "HSE06": 6.25}]}]}